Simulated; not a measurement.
{"formula": "Na5CuO2S", "space_group": "P4/mmm", "property": "band gap", "method": {"name": "HSE06, without phonons or spin–orbit coupling, but for the values that name the coupling", "program": "dft", "known_error": "In our tests on 80 compounds of Cu or Ag, HSE06 missed the measured gap by 0.35 eV on average, and was usually too narrow."}, "structure": {"cell": {"a": 4.519, "c": 8.097}, "sites": [["Na", "1a", 0, 0, 0], ["Na", "4i", 0, 0.5, 0.2397], ["Cu", "1b", 0, 0, 0.5], ["O", "2g", 0, 0, 0.2797], ["S", "1c", 0.5, 0.5, 0]], "relaxed_in": "r²SCAN", "starting_structure": "a measured one from the Crystallography Open Database"}, "values": {"band_gap_eV": 3.14, "gap_type": "indirect", "valence_top_at": "Z", "conduction_bottom_at": "Γ", "least_direct_gap_eV": 3.42, "least_direct_gap_at": "Γ", "band_gap_with_spin_orbit_eV": 3.1}, "ground_state": {"method": "r²SCAN", "program": "dft", "energy_above_hull_meV_per_atom": 0, "band_gap_eV": 2.03, "magnetic_order": "none"}, "notes_on_the_results": {"notes": ["The gap with spin–orbit coupling is HSE06's, less the 0.04 eV that the coupling takes from the gap in r²SCAN on this structure."]}, "run_times": {"this_property": ["HSE06 single point with band energies (9 atoms, 75 k-points, bands at 7 k-points): 18 s on 16 vCPUs (AMD EPYC).", "r²SCAN+SOC single point with band energies (9 atoms, 75 k-points, with a search for the band edges over many further k-points): 6 s on 16 vCPUs (AMD EPYC).", "Together these used 6.4 vCPU-minutes.", "Of these, the runs added for a study of the band edges with spin–orbit coupling (methods run: r²SCAN+SOC) used 96 vCPU-seconds.", "A calculation may also rest on runs that weren't added for it."]}}